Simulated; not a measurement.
{"formula": "BaSr2O3", "space_group": "P-3m1", "property": "point defect", "of": {"defect": "Cl on O's site", "site": ["O", "1b", 0, 0, 0.5]}, "method": {"name": "r²SCAN supercell at one k-point, searched from several starting structures in PBEsol, relaxed in VASP, given its energies by single points in our DFT code, corrected for its size, and set against HSE06's band edges", "program": "VASP 6.6.1 for the supercells' structures, with our DFT code for their energies, our DFT code for the band edges and the permittivity, and pydefect 0.10.1 for the correction", "known_error": "Twenty donors' levels were 0.15 eV from measured ones on average, but the seven deeper than 0.1 eV were 0.4 off and the worst 1.4; formation energies were 0.5 eV off for Schottky and Frenkel pairs, nearly all in halides, and a like calculation of neutral oxygen vacancies was 0.8 eV off. All those tests but the oxygen vacancies' had VASP's energies for the supercells, and not our DFT code's. The cells weren't relaxed again in our DFT code, which would usually change the energies only slightly."}, "notes": ["Charges from +1 to −1 were calculated, in a supercell of 54 atoms whose images lie 11.2 Å apart. There, at one mean-value k-point, away from Γ, VASP relaxed eleven defect structures with PBEsol, and then, with r²SCAN, the best at each charge that the defect held. A relaxation stops, often at its first step in the second functional, once it is predicted to gain under 4 meV more in the first or 8 meV in the second, and that gain is counted. One that runs out of steps may have up to 50 meV left. The size correction (after Kumagai and Oba) uses a static permittivity of 23 to 25 by axis. Of two sites it is on the one that is lowest at a charge of +1, by 0.09 eV in PBEsol. Its other charges were started only there, and on another site its levels may differ.", "The remaining notes are on the crystal's structure and ground state.", "The gap in r²SCAN is typically 20 to 30% too narrow, by our tests."], "caution": "Some of these results are doubtful; see the notes after them.", "structure": {"cell": {"a": 3.731, "c": 9.195}, "sites": [["Ba", "1a", 0, 0, 0], ["Sr", "2d", "1/3", "2/3", 0.3404], ["O", "1b", 0, 0, 0.5], ["O", "2d", "1/3", "2/3", 0.8189]], "relaxed_in": "r²SCAN", "starting_structure": "a calculated one from the Open Quantum Materials Database"}, "values": {"host_band_gap_eV": 4.16, "stable_charges": [1, 0], "further_charges_may_be_stable": true, "transition_levels": [{"charges": "+1/0", "above_valence_band_eV": 4.14, "below_conduction_band_eV": 0.01, "kind": "shallow donor"}], "formation_energy_with_fermi_level_at_valence_band_top_eV": {"+1": -2.34, "0": 1.8}, "formation_energy_with_fermi_level_in_mid_gap_eV": -0.26, "growth_for_these_energies": {"favours_the_defect": "most", "chemical_potentials_from_elements_at_0_K_eV": {"Cl": -4.55, "O": -5.46}, "in_equilibrium_with": ["the phases into which the crystal would decompose, in its place", "solid BaO from the Materials Project", "solid Ba₂O from our own calculations", "solid Ba₂OCl₂ (structure by analogy)"]}}, "ground_state": {"method": "r²SCAN", "program": "our DFT code", "energy_above_hull_meV_per_atom": 20, "magnetic_order": "none"}, "notes_on_the_results": {"notes": ["Aligned by the mean electrostatic potential, HSE06's valence-band top lies 0.74 eV below r²SCAN's, and its conduction-band bottom 0.32 eV above r²SCAN's, whose gap is 3.09 eV with the supercell's settings. Unless it is said below, a deep level stays put while those edges move, so its depth changes by that edge's shift.", "The formation energies and levels are from single points in our DFT code with r²SCAN, at the same k-point, on the structures that VASP relaxed: the perfect cell's and the defect's at a charge of +1. The elements' energies are our DFT code's too, as the chemical potentials are. The structures, the spins, the orbitals that decide which states count and the band masses are VASP's. So are r²SCAN's own gap and band edges above.", "The level (+1/0) is shallow: no deeper state of its electron was found by a search that began in PBEsol, and a hydrogen-like model with a calculated band mass of 0.53 free-electron masses binds it by roughly 0.012 eV.", "At a charge of +1, it has 6 Sr at 2.82 Å, where O had 6 Sr at 2.61 Å.", "These energies put the crystal 20 meV per atom above its competing phases of other formulas, which is within the functional's error, so it is taken as level with them, which narrows the chemical potentials' range or fixes them.", "At a charge of −1 the extra electrons spread widely from each of the search's usual starting structures that settled in PBEsol, whose conduction band lies too low. So four distorted starting structures were relaxed again at a k-point where that band lies 0.46 eV higher. None gave a settled structure with those electrons localised in the gap. A DX centre isn't ruled out.", "Cl₂ and O₂ are taken as no richer than at 1000 K and 1 bar, and all else is at 0 K. With the Fermi level less than 2.34 eV above the valence-band top its energy is below zero, so it would form until it had pushed the Fermi level back.", "Only the nearest neighbours are listed, so longer bonds may be left out. HSE06 often makes so wide a gap too narrow, by a few tenths of an eV or, in the widest, by over 2 eV, so levels may lie further from one edge or both than is given, and one just inside the true gap may be missed. The edges' error also passes into the formation energies of charged states, and of those with a shallow or localised carrier."]}, "run_times": {"this_property": ["Our DFT code, r²SCAN single point, 3 runs: from 3 s (6 atoms, 72 k-points) to 49 s (54 atoms, 1 k-point, charged cell) on 4 vCPUs (Intel Xeon), summing to 68 s.", "Our DFT code, HSE06 single point with band energies (6 atoms, 50 k-points, bands at 1 k-point): 14 s on 16 vCPUs (AMD EPYC).", "Our DFT code, r²SCAN single point with band energies (6 atoms, 243 k-points, bands at 4 k-points): 5 s on 4 vCPUs (Intel Xeon 6975P-C).", "Our DFT code, r²SCAN DFPT Γ-point phonons, permittivity and Born charges with their ground state (6 atoms, 72 k-points, further k-points of its own for the field's response): 23 s on 4 vCPUs (Intel Xeon Platinum 8488C).", "pydefect, finite-size charge corrections, 10 runs: 2 s each on 4 vCPUs (AMD EPYC), summing to 20 s.", "Its runs, timed or not, include those on the perfect crystal, and any on an element, but not those behind its hull of competing phases."]}}